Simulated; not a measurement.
{"formula": "Ba3Mg2Cu2P4", "space_group": "P-3m1", "property": "orbital make-up of the electronic states", "method": {"name": "r²SCAN, with Löwdin's projections of the states", "program": "our DFT code", "known_error": "In our tests on 61 crystals, our DFT code and VASP agreed within 0.05 eV on a centre and 1 point on a share nine times in ten, but another choice of orbitals often changes a share by 10 to 60% of itself, and typically moves a centre by 0.1 eV, or by 0.3 for an early metal's d and 0.7 for a metal's p."}, "notes": ["Our DFT code projects the states on free atoms' orbitals, made orthogonal by Löwdin's method, and our own script averages over energy, so counts and shares are approximate.", "A shell's centre is the mean energy of the middle 80% of its filled states, over all its element's atoms, and its marks are the means around their 10% and 90% points. Its count includes its share of the bonds, so a formally empty shell has one too.", "Energies are from the valence-band top, and states are counted down to −12 eV, or −17 for Ba 5p and P 3p. A shell may have gaps between its marks, so its centre is a mean and needn't be a level. Weight in a distant band can pull a mark far out, and the centre too.", "The shares of the highest filled and the lowest empty state are means over any states that are degenerate with them. Those within 0.3 eV can differ, since a flatter band nearby can outweigh that state.", "The rest of the states lies in shells that aren't named, such as most elements' outer s, or in no orbital, as between the atoms. Most metals' empty p shells aren't projected on, so their neighbours' counts and shares take in part of that weight.", "The empty d shell of Ba is projected on for the shares, and not for the counts.", "The d shell of Ba is wide enough to take in part of the neighbours' states, so its weight in the filled states can be too high.", "These states are calculated without spin–orbit coupling, which would split Ba 5p."], "caution": "The crystal's structure or ground state is in some doubt; see the notes after the results.", "values": {"filled_shells": {"Ba 5p": {"electrons_per_atom": 6.0, "centre_eV": -13.66, "lower_mark_eV": -14.0, "upper_mark_eV": -12.8}, "Cu 3d": {"electrons_per_atom": 9.8, "centre_eV": -2.93, "lower_mark_eV": -3.7, "upper_mark_eV": -1.9}, "P 3p": {"electrons_per_atom": 4.8, "centre_eV": -2.52, "lower_mark_eV": -4.3, "upper_mark_eV": -1.2}}, "shares_within_0.3_eV_of_the_valence_band_top_percent": {"P 3p": 56, "Cu 3d": 27, "Ba 5d": 11, "the rest": 6}, "shares_within_0.3_eV_of_the_conduction_band_bottom_percent": {"Ba 5d": 78, "P 3p": 7, "Cu 3d": 1, "the rest": 14}, "shares_of_the_highest_filled_state_percent": {"P 3p": 61, "Cu 3d": 26, "Ba 5d": 6, "the rest": 6}, "shares_of_the_lowest_empty_state_percent": {"Ba 5d": 80, "P 3p": 5, "the rest": 15}}, "structure": {"cell": {"a": 4.276, "c": 16.753}, "sites": [["Ba", "1a", 0, 0, 0], ["Ba", "2c", 0, 0, 0.2706], ["Mg", "2d", "1/3", "2/3", 0.4442], ["Cu", "2d", "1/3", "2/3", 0.8645], ["P", "2d", "1/3", "2/3", 0.1353], ["P", "2d", "1/3", "2/3", 0.6018]], "relaxed_in": "r²SCAN", "starting_structure": "a calculated one, made by putting other elements into a structure from the Materials Project or the Crystallography Open Database and relaxing it with the learned potential PET-OMat"}, "ground_state": {"method": "r²SCAN", "program": "our DFT code", "energy_above_hull_meV_per_atom": 8, "magnetic_order": "none"}, "notes_on_the_results": {"notes": ["The highest energy at which Ba 5p holds most of the states is −13.33 eV, and the next band begins 2.40 eV above that.", "The remaining notes are on the crystal's structure and ground state.", "In r²SCAN, a gap as narrow as this crystal's is often half the real one, or less."]}, "run_times": {"this_property": ["Our DFT code, r²SCAN single point with density of states, 2 runs (11 atoms, 192 k-points, 900-point k-mesh for the density of states): 18 s each on 16 vCPUs (AMD EPYC).", "Of these, the runs added for the analysis of the shells (methods run: r²SCAN) used 4.8 vCPU-minutes.", "Of these, the runs added for the analysis of the band edges (methods run: r²SCAN) used 4.8 vCPU-minutes.", "A calculation may also rest on runs that weren't added for it."]}}